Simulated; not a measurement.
{"formula": "Ca3Ce2ZrN6", "space_group": "C2/m", "property": "electric field gradients and quadrupole couplings", "method": {"name": "r²SCAN", "program": "dft", "known_error": "In our tests on 74 crystals, 83 quadrupole couplings of various elements lay typically 10% from the measured ones, and within 25% four times in five, though small ones can be far off."}, "notes": ["The gradients are for atoms at rest. Vzz is the tensor's principal value of largest size. A coupling is the size of eQVzz/h, for the isotope's tabulated quadrupole moment Q (Stone, IAEA, INDC(NDS)-0833, 2021). A site's number counts its element's sites in the structure's order.", "Spin–orbit coupling is left out, which can move the gradients at and beside Ce. In our tests it moved some heavy elements' by next to nothing, and Bi's in Bi₂Se₃ by over half.", "The remaining notes are on the crystal's structure and ground state.", "The gap in r²SCAN is typically 20 to 30% too narrow, by our tests."], "caution": "Some of these results are doubtful; see the notes after them.", "values": {"sites": {"Ca1": {"Vzz_1e21_V_per_m2": -2.26, "asymmetry": 0.86, "isotope": "43Ca", "quadrupole_coupling_size_MHz": 2.23, "highest_NQR_line_MHz": 0.441}, "Ca2": {"Vzz_1e21_V_per_m2": -1.83, "asymmetry": 0.14, "isotope": "43Ca", "quadrupole_coupling_size_MHz": 1.81, "highest_NQR_line_MHz": 0.387}, "Ce": {"Vzz_1e21_V_per_m2": 15.6, "asymmetry": 0.04}, "Zr": {"Vzz_1e21_V_per_m2": 2.47, "asymmetry": 0.15, "isotope": "91Zr", "quadrupole_coupling_size_MHz": 10.5, "highest_NQR_line_MHz": 3.14}, "N1": {"Vzz_1e21_V_per_m2": 0.81, "asymmetry": 0.66, "Vzz_axis": "at 26° to its shortest bond (to Zr)", "isotope": "14N", "quadrupole_coupling_size_MHz": 0.402, "highest_NQR_line_MHz": 0.368}, "N2": {"Vzz_1e21_V_per_m2": 0.96, "asymmetry": 0.66, "Vzz_axis": "at 31° to its shortest bond (to Zr)", "isotope": "14N", "quadrupole_coupling_size_MHz": 0.475, "highest_NQR_line_MHz": 0.435}}}, "structure": {"cell": {"a": 6.028, "b": 10.447, "c": 6.002, "beta": 109.53}, "sites": [["Ca", "2a", 0, 0, 0], ["Ca", "4g", 0, 0.337, 0], ["Ce", "4h", 0, 0.167, 0.5], ["Zr", "2d", 0, 0.5, 0.5], ["N", "4i", 0.2535, 0, 0.7178], ["N", "8j", 0.2325, 0.3406, 0.7197]], "relaxed_in": "r²SCAN", "starting_structure": "a calculated one from the Alexandria database"}, "ground_state": {"method": "r²SCAN", "program": "dft", "energy_above_hull_meV_per_atom": 9, "magnetic_order": "none"}, "notes_on_the_results": {"notes": ["By Löwdin's projections, N1's p orbital along the axis of Vzz holds 1.40 electrons, and the two across it 1.40 each on average; N2's p orbital along the axis of Vzz holds 1.39 electrons, and the two across it 1.40 each on average. These counts move charge from anions to cations, so they compare only between sites with like neighbours, and to about 0.03 electron. In our tests an imbalance of under 0.2 electron followed the gradient poorly.", "Where the asymmetry is near 1, Vzz's sign and axis say little."]}, "run_times": {"this_property": ["r²SCAN single point with electric field gradients (12 atoms, 6×6×6 k-mesh): 32 s on 4 vCPUs (Intel Xeon).", "r²SCAN single point (12 atoms, 6×6×6 k-mesh): 50 s on 4 vCPUs (Intel Xeon).", "Together these used 5.5 vCPU-minutes."]}}